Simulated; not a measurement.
{"material": "amorphous Zr₀.₆Ga₀.₄O₁.₈ on Si", "family": "amorphous insulators on silicon, germanium and other cubic channels", "design": {"channel": "Si", "host": "Zr", "guest": "Ga", "share": 0.4, "nitrogen": 0}, "what": "one cell of amorphous Zr₀.₆Ga₀.₄O₁.₈", "formula": "Ga16Zr24O72", "method": "Quenched from the melt with the learned potential PET-MAD, which also gave the vibrations, and relaxed with its cell in r²SCAN (our DFT code). The gap with vibrations is from one snapshot, so its difference from the gap at rest is noisy. A gap is at Γ. It passes over one filled level for every 20 anions, and up to as many empty ones that are spread over fewer than ten atoms. The optical permittivity is from r²SCAN in VASP.", "check_against_measurements": {"summary": "This method failed its check, against internal photoemission from one group on 12 channels and photoemission from seven groups on silicon. Between channels, a change in the insulator's conduction edge over the channel's valence edge was 0.68 eV off (root mean square), where 0.5 was allowed and predicting no change gives 0.70. A change of insulator was 0.69 eV off for electrons, against 0.64, and 0.87 for holes, against 0.92. Without silica, both were about twice as far off as predicting no change. Against internal photoemission, the conduction edges of insulators other than silica lay 0.5 eV too low on silicon, on average, and 0.5 eV too high on germanium. Barriers for holes were 0.7 eV too high on average, and Al₂O₃'s and HfO₂'s on silicon 0.9 to 2.3 eV too high. Nine of the alloy channels weren't compared, SiGe among them. The channel's gap, which the barrier for electrons subtracts, is unchecked, as are the density, the permittivity and the bonds.", "properties": {}}, "caveats": ["By our own rule, a cell is partly crystallised if its cations' strongest Bragg peak is over half a perfect crystal's. Glassy ones have 0.15 to 0.4 of it, and some lie between.", "The hybrid's gaps of these glasses can miss those of real films by about 2 eV either way. Silica's is 9.9 eV against a measured 8.9 (Afanas'ev and Stesmans, 2000)."], "quench_ps": 14.4, "partly_crystallised": false, "density_g_cm3": 5.156, "optical_permittivity_zz": 4.089, "gap_ev": {"r2scan": 4.173, "hse06": 5.244, "dielectric_dependent_pbe0": 5.943, "dielectric_dependent_pbe0_with_vibrations": 5.643}, "cations": {"Ga": {"anions_around": 4.438, "median_bond_angstrom": 1.881}, "Zr": {"anions_around": 6.417, "median_bond_angstrom": 2.136}}, "largest_force_left_ev_angstrom": 0.033, "structure_from_learned_potential": {"lattice_angstrom": [[11.262, 0.0, 0.0], [0.0, 11.262, 0.0], [0.0, 0.0, 11.262]], "sites_fractional": [["O", 0.2737, 0.6946, 0.0814], ["O", 0.172, 0.4118, 0.8156], ["O", 0.3918, 0.3763, 0.441], ["O", 0.6346, 0.7139, 0.2652], ["Zr", 0.6503, 0.9625, 0.537], ["Zr", 0.9206, 0.4926, 0.3119], ["Ga", 0.5528, 0.7312, 0.4047], ["Zr", 0.0683, 0.7711, 0.3993], ["O", 0.4107, 0.2976, 0.75], ["O", 0.9878, 0.0905, 0.3141], ["O", 0.5779, 0.1514, 0.83], ["Zr", 0.3257, 0.9237, 0.4101], ["O", 0.8701, 0.2144, 0.4828], ["O", 0.051, 0.6371, 0.2401], ["O", 0.9073, 0.6434, 0.4394], ["Zr", 0.8768, 0.2807, 0.1014], ["Ga", 0.6776, 0.5002, 0.5113], ["O", 0.0468, 0.0189, 0.64], ["O", 0.3001, 0.5708, 0.2702], ["Ga", 0.2899, 0.0174, 0.1412], ["O", 0.0175, 0.3335, 0.2292], ["Ga", 0.1205, 0.2587, 0.8397], ["O", 0.1982, 0.8631, 0.5225], ["Zr", 0.0597, 0.5371, 0.8803], ["O", 0.3837, 0.0341, 0.8101], ["O", 0.6356, 0.4139, 0.7979], ["Zr", 0.9368, 0.8924, 0.7324], ["O", 0.7756, 0.2434, 0.7145], ["O", 0.1323, 0.4664, 0.0492], ["O", 0.0356, 0.2789, 0.6869], ["O", 0.6257, 0.3482, 0.5319], ["O", 0.8742, 0.7239, 0.7666], ["O", 0.0645, 0.884, 0.8576], ["Ga", 0.0078, 0.2384, 0.3785], ["O", 0.5124, 0.936, 0.4061], ["O", 0.822, 0.4452, 0.1385], ["O", 0.5332, 0.8938, 0.6683], ["O", 0.0331, 0.5529, 0.6725], ["O", 0.1571, 0.2422, 0.4451], ["Zr", 0.1736, 0.2932, 0.1124], ["Zr", 0.2279, 0.7885, 0.9267], ["Zr", 0.3461, 0.5473, 0.4495], ["O", 0.0234, 0.2562, 0.977], ["Zr", 0.3192, 0.2204, 0.4086], ["O", 0.6843, 0.9774, 0.1557], ["O", 0.7609, 0.2515, 0.961], ["O", 0.149, 0.1173, 0.1195], ["O", 0.4153, 0.5381, 0.8186], ["Zr", 0.18, 0.6972, 0.6365], ["O", 0.5425, 0.2043, 0.2869], ["Zr", 0.048, 0.0318, 0.9796], ["Ga", 0.0821, 0.4114, 0.5926], ["Zr", 0.9374, 0.7371, 0.1102], ["O", 0.6836, 0.9528, 0.8878], ["O", 0.808, 0.9854, 0.6277], ["O", 0.2625, 0.2674, 0.9597], ["O", 0.2421, 0.4608, 0.597], ["Zr", 0.5818, 0.2636, 0.6857], ["Ga", 0.3179, 0.4343, 0.7405], ["O", 0.6011, 0.1348, 0.5583], ["Zr", 0.2284, 0.0057, 0.685], ["Zr", 0.8556, 0.0169, 0.2324], ["O", 0.2111, 0.9363, 0.0226], ["Ga", 0.5456, 0.9828, 0.8084], ["O", 0.6161, 0.6902, 0.7668], ["O", 0.7932, 0.2152, 0.2436], ["O", 0.1976, 0.8369, 0.2934], ["Zr", 0.7476, 0.6213, 0.8486], ["O", 0.3914, 0.7403, 0.3874], ["O", 0.4308, 0.0933, 0.0804], ["O", 0.4897, 0.3276, 0.0121], ["Zr", 0.4512, 0.7278, 0.7483], ["Ga", 0.3313, 0.7446, 0.2265], ["O", 0.3168, 0.3009, 0.2215], ["O", 0.8817, 0.4767, 0.8671], ["Ga", 0.7681, 0.0845, 0.9258], ["O", 0.7162, 0.0439, 0.3767], ["O", 0.1648, 0.6353, 0.4632], ["O", 0.3554, 0.6597, 0.6078], ["Zr", 0.5439, 0.0199, 0.2351], ["Ga", 0.5204, 0.4551, 0.9136], ["Zr", 0.6989, 0.2315, 0.4014], ["Ga", 0.7842, 0.3506, 0.8348], ["Ga", 0.1808, 0.5799, 0.1545], ["Ga", 0.7888, 0.741, 0.356], ["O", 0.0059, 0.78, 0.5913], ["O", 0.057, 0.6798, 0.9922], ["O", 0.6195, 0.562, 0.9838], ["O", 0.8783, 0.0939, 0.0623], ["Ga", 0.4778, 0.3241, 0.1818], ["O", 0.0046, 0.4107, 0.4495], ["O", 0.5389, 0.5813, 0.4742], ["Zr", 0.9118, 0.1479, 0.6428], ["O", 0.833, 0.6389, 0.2316], ["O", 0.7693, 0.55, 0.6354], ["O", 0.9094, 0.0587, 0.8329], ["O", 0.3196, 0.0703, 0.5383], ["Ga", 0.9031, 0.6378, 0.61], ["O", 0.4041, 0.8929, 0.2005], ["O", 0.3146, 0.0697, 0.3018], ["O", 0.7619, 0.4429, 0.3767], ["O", 0.2628, 0.8384, 0.7354], ["Zr", 0.679, 0.5662, 0.1524], ["O", 0.9065, 0.8472, 0.3103], ["O", 0.969, 0.9075, 0.0966], ["Zr", 0.4101, 0.1782, 0.9199], ["O", 0.6925, 0.7879, 0.4811], ["O", 0.1884, 0.6434, 0.812], ["O", 0.4065, 0.7887, 0.9028], ["O", 0.8003, 0.6907, 0.0092], ["O", 0.5586, 0.4587, 0.2121], ["O", 0.1618, 0.1032, 0.8283]]}, "structure_after_r2scan": {"lattice_angstrom": [[11.281, -0.15, -0.233], [-0.15, 11.639, 0.013], [-0.233, 0.013, 10.938]], "sites_fractional": [["O", 0.2747, 0.6866, 0.0992], ["O", 0.164, 0.4237, 0.8137], ["O", 0.4222, 0.3094, 0.5123], ["O", 0.6249, 0.6877, 0.2621], ["Zr", 0.6496, 0.9545, 0.5411], ["Zr", 0.9224, 0.5067, 0.308], ["Ga", 0.5501, 0.7086, 0.4047], ["Zr", 0.0671, 0.7791, 0.398], ["O", 0.3848, 0.3056, 0.7542], ["O", 0.9943, 0.088, 0.3157], ["O", 0.5437, 0.1622, 0.797], ["Zr", 0.3289, 0.9271, 0.4246], ["O", 0.8785, 0.211, 0.4837], ["O", 0.0485, 0.6462, 0.242], ["O", 0.9077, 0.6537, 0.4331], ["Zr", 0.879, 0.2795, 0.1021], ["Ga", 0.6735, 0.4939, 0.5062], ["O", 0.0528, 0.0209, 0.6397], ["O", 0.2674, 0.5142, 0.2945], ["Ga", 0.2941, 0.0355, 0.1423], ["O", 0.0222, 0.3295, 0.2321], ["Ga", 0.1236, 0.2701, 0.8465], ["O", 0.2019, 0.8643, 0.5317], ["Zr", 0.0564, 0.5403, 0.8858], ["O", 0.3779, 0.0198, 0.8274], ["O", 0.625, 0.3987, 0.7716], ["Zr", 0.9399, 0.8915, 0.7257], ["O", 0.7939, 0.217, 0.7407], ["O", 0.1235, 0.4743, 0.0567], ["O", 0.0397, 0.2817, 0.6867], ["O", 0.662, 0.3384, 0.5261], ["O", 0.8748, 0.7278, 0.7505], ["O", 0.0802, 0.8937, 0.8503], ["Ga", 0.0065, 0.2357, 0.3759], ["O", 0.5099, 0.934, 0.4075], ["O", 0.8282, 0.4395, 0.1494], ["O", 0.5282, 0.8957, 0.6707], ["O", 0.0332, 0.5584, 0.6682], ["O", 0.1523, 0.255, 0.4568], ["Zr", 0.1754, 0.305, 0.1215], ["Zr", 0.2267, 0.7899, 0.9354], ["Zr", 0.3307, 0.5574, 0.4561], ["O", 0.0224, 0.2705, 0.9774], ["Zr", 0.3091, 0.2119, 0.4188], ["O", 0.6893, 0.9674, 0.1505], ["O", 0.7548, 0.2628, 0.962], ["O", 0.1563, 0.1289, 0.1126], ["O", 0.4237, 0.5387, 0.8224], ["Zr", 0.1782, 0.703, 0.6433], ["O", 0.5559, 0.1884, 0.2825], ["Zr", 0.0527, 0.0318, 0.9845], ["Ga", 0.0784, 0.4157, 0.5942], ["Zr", 0.9345, 0.7468, 0.1014], ["O", 0.6846, 0.9864, 0.874], ["O", 0.8163, 0.981, 0.6215], ["O", 0.2618, 0.2934, 0.9696], ["O", 0.2416, 0.4638, 0.5906], ["Zr", 0.543, 0.2682, 0.6492], ["Ga", 0.3113, 0.4444, 0.7482], ["O", 0.608, 0.1262, 0.5527], ["Zr", 0.2275, 0.9979, 0.6985], ["Zr", 0.8601, 0.0148, 0.2258], ["O", 0.2103, 0.9334, 0.0391], ["Ga", 0.5401, 0.0008, 0.8012], ["O", 0.6139, 0.6951, 0.7687], ["O", 0.7991, 0.2069, 0.2456], ["O", 0.2029, 0.8454, 0.2968], ["Zr", 0.7503, 0.6234, 0.8408], ["O", 0.3896, 0.7309, 0.3731], ["O", 0.4261, 0.1203, 0.0843], ["O", 0.4933, 0.3161, 0.9951], ["Zr", 0.4487, 0.7287, 0.7658], ["Ga", 0.3331, 0.779, 0.2168], ["O", 0.3215, 0.2861, 0.2379], ["O", 0.8773, 0.4788, 0.8592], ["Ga", 0.7814, 0.1099, 0.8986], ["O", 0.7178, 0.0311, 0.3752], ["O", 0.165, 0.6472, 0.4629], ["O", 0.3529, 0.6699, 0.6122], ["Zr", 0.5575, 0.0139, 0.2357], ["Ga", 0.5321, 0.4429, 0.9043], ["Zr", 0.7033, 0.2088, 0.4044], ["Ga", 0.7759, 0.3524, 0.8233], ["Ga", 0.1777, 0.58, 0.1714], ["Ga", 0.7825, 0.737, 0.3425], ["O", 0.0125, 0.7835, 0.5882], ["O", 0.0579, 0.6875, 0.9901], ["O", 0.6453, 0.5376, 0.9821], ["O", 0.8859, 0.101, 0.0565], ["Ga", 0.4747, 0.2854, 0.1654], ["O", 0.9901, 0.4192, 0.4505], ["O", 0.5249, 0.5637, 0.4762], ["Zr", 0.9245, 0.1454, 0.6471], ["O", 0.8283, 0.6462, 0.2088], ["O", 0.7648, 0.556, 0.6322], ["O", 0.9257, 0.0519, 0.8325], ["O", 0.3165, 0.0653, 0.5516], ["Ga", 0.9018, 0.6396, 0.6049], ["O", 0.4128, 0.9098, 0.1831], ["O", 0.3085, 0.0631, 0.3128], ["O", 0.7498, 0.4897, 0.3593], ["O", 0.2681, 0.8336, 0.7477], ["Zr", 0.6701, 0.5338, 0.1721], ["O", 0.9032, 0.8461, 0.3046], ["O", 0.9702, 0.9151, 0.0953], ["Zr", 0.3867, 0.186, 0.9004], ["O", 0.6866, 0.785, 0.472], ["O", 0.1928, 0.6433, 0.821], ["O", 0.4045, 0.7782, 0.9259], ["O", 0.8096, 0.7211, 0.9774], ["O", 0.5472, 0.4244, 0.2083], ["O", 0.1862, 0.1233, 0.8358]]}, "run_times": ["r²SCAN and HSE06 on the channel's crystal in our DFT code (8 atoms): 26 s on 16 vCPUs (Intel Xeon).", "melt, quench and vibrations of the glass with PET-MAD, 6 runs (112 atoms): 2,018 to 3,136 s each on 4 vCPUs (AMD EPYC).", "r²SCAN relaxation of the glass in our DFT code, 6 runs (112 atoms): 100 to 1,210 s each on 16 vCPUs (AMD EPYC, Intel Xeon).", "levels of the glass in our DFT code, once with HSE06 and twice with dielectric-dependent PBE0, 6 runs (112 atoms): 332 to 694 s each on 16 vCPUs (AMD EPYC, Intel Xeon).", "melt and quench of the insulator on the channel with PET-MAD, 10 runs (216 atoms): 695 to 1,770 s each on 16 vCPUs (AMD EPYC, Intel Xeon).", "r²SCAN relaxation of the stack in our DFT code, 10 runs (216 atoms): 104 to 413 s each on 16 vCPUs (AMD EPYC, Intel Xeon)."]}